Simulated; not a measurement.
{"formula": "RbCr(SO4)2", "space_group": "P-3", "property": "lattice thermal conductivity", "of": {"temperature_K": 300}, "method": {"name": "the phonons' Boltzmann equation with three-phonon, four-phonon and isotope scattering but none by spins, and wave-like tunnelling between branches, on forces from r²SCAN+U", "program": "The DFT code, and phono3py 4.13, with our own scripts for the force constants, the four-phonon rates and the isotopes' scattering", "known_error": "In our test of r²SCAN near 300 K on 44 crystals that are bonded in three dimensions, it lay typically 13% above single crystals' measured values and 50% above polycrystals', and one in ten was off by a factor of 2. None of those was a metal or a magnet, or held hydrogen. Our first tests had four-phonon rates from the quartic constants alone. With this record's method, on r²SCAN's or r²SCAN+rVV10's forces from the DFT code, 68 crystals' conductivities near 300 K lay a median of 12% above their measured values, and missed them by a factor of 1.3 on average. Most of those have no molecular ion."}, "notes": ["The crystal is taken as perfectly ordered, and any mixing of its elements on one kind of site, as in a solid solution, would usually lower the conductivity, and greatly if their masses differ widely.", "The conductivity is a mean over directions, for the perfect lattice as it is at 0 K, whether or not that survives to this temperature.", "The force constants were fitted to the forces in 118 randomly displaced supercells, with Born charges found by perturbation theory with PBEsol+U, on the crystal as relaxed in that, with a U of 2.8 eV on Cr.", "The forces are those of the ferromagnetic state that was calculated, at 0 K. Heat that the spins carry is left out, and so is their scattering of phonons. That scattering would lower the lattice's part, above all where the spins are disordered. In our test at 300 K, MnF₂, MnO and MnTe, and NiO and Fe₂O₃ with a U, came out at 0.7 to 1.4 times their measured conductivities, but Cr₂O₃ at 3.4 times.", "The strongest bonds set the cubic forces' share, which says little of a loosely held atom.", "The carriers' medians are weighted by the heat that each mode carries, and that of the free path needn't be the product of the other two. These medians follow whichever modes still carry the heat, so more scattering can raise them.", "The carriers' speed along a direction is only its part that way, and the figures that name no direction are of the mean.", "Branches are counted from the lowest at each wavevector.", "The phonons' mesh has 847 wavevectors, and a listed mode's share of the heat is that of all its equivalent wavevectors together. The modes nearest Γ also stand for the longer waves that the mesh misses, so their shares, and those of the lowest frequencies, depend on the mesh.", "Tunnelling between branches is in the conductivity, and is left out of the shares of the heat and of the medians.", "An element's sites are numbered in the order in which the structure lists them.", "The heat capacity and the diffusivity too are the vibrations' alone.", "Wavevectors q are in the reciprocal axes of the conventional cell.", "The remaining notes are on the crystal's structure and ground state.", "In our tests on oxides, the gap in r²SCAN with a U missed measured ones by 0.5 eV on average, and was about as often too wide as too narrow.", "r²SCAN+U can choose the wrong magnetic order, or give one to a crystal that really has none."], "caution": "The crystal's structure or ground state is in some doubt; see the notes after the results.", "values": {"conductivity_W_per_m_K": 2.5, "conductivity_by_axis_W_per_m_K": {"a": 3.2, "b": 3.2, "c": 0.91}, "isotopically_pure_conductivity_W_per_m_K": 2.5, "conductivity_in_100_nm_grains_W_per_m_K": 2.0, "conductivity_by_axis_within_one_100_nm_grain_W_per_m_K": {"a": 2.7, "b": 2.7, "c": 0.73}, "frequency_below_which_heat_is_carried_in_100_nm_grains_cm-1": {"50%": 93, "90%": 359}, "percent_of_heat_by_the_lowest_three_branches_in_100_nm_grains": 44, "lattice_thermal_diffusivity_mm2_per_s": 1.3, "isochoric_heat_capacity_MJ_per_m3_K": 1.94, "heat_carriers": {"median_free_path_nm": 5.9, "median_speed_km_per_s": 2.7, "median_lifetime_ps": 2.3, "percent_of_heat_capacity_that_carries_half_the_heat": 2.6}, "heat_carriers_along_the_best_direction": {"median_speed_km_per_s": 2.3, "median_lifetime_ps": 2.0, "percent_of_heat_capacity_that_carries_half_the_heat": 1.8}, "heat_carriers_along_the_worst_direction": {"median_speed_km_per_s": 1.6, "median_lifetime_ps": 6.1, "percent_of_heat_capacity_that_carries_half_the_heat": 0.31}, "frequency_below_which_heat_is_carried_cm-1": {"50%": 68, "90%": 335}, "percent_of_heat_by_frequency_cm-1": {"0 to 50": 41, "50 to 100": 21, "100 to 150": 10, "150 to 200": 8, "200 to 250": 5, "250 to 300": 4, "300 to 350": 3, "350 to 400": 3, "400 to 450": 1, "over 450": 4}, "percent_of_heat_by_branch": {"1": 13, "2": 20, "3": 21, "4": 3, "5": 7, "6": 6, "7 to 36": 30}, "modes_that_carry_the_most_heat": [{"branch": 3, "at": "q = (1/11, 0, 0)", "equivalent_wavevectors": 6, "frequency_cm-1": 38, "speed_km_per_s": 4.8, "lifetime_ps": 24, "percent_of_heat": 8.1}, {"branch": 2, "at": "q = (1/11, 0, 0)", "equivalent_wavevectors": 6, "frequency_cm-1": 25, "speed_km_per_s": 3.2, "lifetime_ps": 50, "percent_of_heat": 7.9}, {"branch": 3, "at": "q = (1/11, 0, 1/7)", "equivalent_wavevectors": 6, "frequency_cm-1": 44, "speed_km_per_s": 4.5, "lifetime_ps": 7.8, "percent_of_heat": 1.9}, {"branch": 3, "at": "q = (0, 0, 1/7)", "equivalent_wavevectors": 2, "frequency_cm-1": 19, "speed_km_per_s": 3.2, "lifetime_ps": 47, "percent_of_heat": 1.9}, {"branch": 3, "at": "q = (0, 1/11, 1/7)", "equivalent_wavevectors": 6, "frequency_cm-1": 44, "speed_km_per_s": 4.7, "lifetime_ps": 6.9, "percent_of_heat": 1.9}, {"branch": 2, "at": "q = (0, 1/11, 1/7)", "equivalent_wavevectors": 6, "frequency_cm-1": 30, "speed_km_per_s": 3.1, "lifetime_ps": 13, "percent_of_heat": 1.5}, {"branch": 2, "at": "q = (1/11, 0, 1/7)", "equivalent_wavevectors": 6, "frequency_cm-1": 30, "speed_km_per_s": 3.2, "lifetime_ps": 12, "percent_of_heat": 1.4}, {"branch": 1, "at": "q = (1/11, 0, 0)", "equivalent_wavevectors": 6, "frequency_cm-1": 21, "speed_km_per_s": 2.9, "lifetime_ps": 11, "percent_of_heat": 1.4}], "heat_capacity_weighted_anharmonic_linewidth_percent_of_frequency": 2.6, "cubic_forces_at_classical_thermal_displacements_percent_of_harmonic": 13, "four_phonon_percent_of_heat_carrying_phonons_scattering": 15, "tunnelling_percent_of_conductivity": 9}, "structure": {"cell": {"a": 4.8, "c": 8.377}, "sites": [["Rb", "1a", 0, 0, 0], ["Cr", "1b", 0, 0, 0.5], ["S", "2d", "1/3", "2/3", 0.3], ["O", "2d", "1/3", "2/3", 0.1268], ["O", "6g", 0.0626, 0.3569, 0.3592]], "relaxed_in": "r²SCAN+U (U = 1 eV on Cr)", "starting_structure": "a calculated one from the Open Quantum Materials Database"}, "ground_state": {"method": "r²SCAN+U", "program": "dft", "energy_above_hull_meV_per_atom": 0, "magnetic_order": "ferromagnetic", "kind_of_order_is_decided_in_this_method": false}, "notes_on_the_results": {"notes": ["The isotopes' scattering is by Tamura's formula, with each atom's density of modes from our own sum over 27,777 wavevectors, in place of phono3py's widths.", "The four-phonon rates are our own sum of the golden rule. Beside the quartic constants, their amplitude has the cubic ones in second order, which cancel much of the quartic term where stiff bonds swing.", "Resonances, which the three-phonon rates already count, are subtracted from the four-phonon ones, and a rate that then falls below zero is set to zero.", "The conductivity would be 18% higher without four-phonon scattering, and unchanged in the relaxation-time approximation.", "Our own correction for the longest sound waves, which phono3py's mesh samples poorly, gives 11% of the conductivity.", "The grains' walls are taken to scatter every phonon. The conductivity in grains includes 0.23 W/(m K) of tunnelling, which was calculated again with the walls' scattering added to the modes' widths. The values by axis within one grain include tunnelling.", "Tunnelling isn't calculated again for the mean values without four-phonon scattering and with one isotope of each element, but is held at 0.23 W/(m K).", "By the fitted force constants, the lowest optical mode at Γ is 76 cm⁻¹, moving the atoms mostly perpendicular to c, with 66% of its kinetic energy on Rb and 21% on O (21% on O2); and the lowest mode of the waves that double the cell, at M, is 46 cm⁻¹, moving the atoms mostly along c, with 81% of its kinetic energy on Rb and 15% on O. A mode can be low because its atoms are heavy, so these shares needn't show which atom is held most loosely.", "A separate calculation of its harmonic spectrum, by frozen waves, found no imaginary mode at its own wavevectors.", "The remaining notes are on the crystal's structure and ground state.", "The magnetic order is undecided, since the lowest states are too close to rank with confidence."]}, "run_times": {"this_property": ["Drawing of randomly displaced supercells: 2 s on 4 vCPUs (AMD EPYC).", "r²SCAN+U single point, 96 runs (spin-polarised): from 9 s (36 atoms, 2×2×2 k-mesh) to 21 s (60 atoms, 8 k-points) on 16 vCPUs (AMD EPYC), summing to 22 min.", "r²SCAN+U single point, 26 runs (36 atoms, 6 k-points, spin-polarised): 18 to 22 s each on 4 vCPUs (AMD EPYC), summing to 8.8 min.", "PBEsol+U single point, 2 runs (12 atoms, spin-polarised): 8 s (75 k-points) and 15 s (288 k-points) on 4 vCPUs (AMD EPYC).", "PBEsol+U relaxation (12 atoms, 75 k-points, spin-polarised, 6 steps): 15 s on 4 vCPUs (AMD EPYC).", "PBEsol+U single point with band energies, 2 runs (12 atoms, 288 k-points, spin-polarised): 10 s (bands at 62 k-points) and 13 s (bands at 97 k-points) on 16 vCPUs (AMD EPYC).", "PBEsol+U DFPT permittivity and Born charges with their ground state (12 atoms, 150 k-points, further k-points of its own for the field's response, spin-polarised): 24 s on 16 vCPUs (AMD EPYC).", "phono3py and our own script, phonon Boltzmann transport with three-phonon scattering and randomly sampled four-phonon processes, after a fit of force constants to given forces (12 atoms, 847 three-phonon q-points): 15 min on 16 vCPUs (AMD EPYC).", "Together these used 11 vCPU-hours."]}}